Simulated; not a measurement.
{"formula": "CrNiRuRh", "space_group": "Pmmm", "property": "magnetocrystalline anisotropy and orbital moments", "method": {"name": "r²SCAN with spin–orbit coupling, in the projected form, by second variation, summed by tetrahedra", "program": "dft", "known_error": "On 20 ferromagnetic metals in our tests, given their measured structures and orders, it had the measured easy direction for 16 and the anisotropy constant within a factor of two for 10, but another order can reverse its sign. r²SCAN has no unique form for spins that can tilt. On 60 random magnets with small cells, in the DFT code but with smearing, older PAW data and coarser k-meshes, the spin–orbit part in its multicollinear form, which we trust less, differed from the projected form's by a median of 21%, and had the other sign for 6. In the projected form, second variation came within 10% of self-consistent runs for 56 of the 58 of those that had both."}, "notes": ["In the calculated order, spins are opposed in all of the Cr–Ru pairs at 2.61 Å and in none of the Ni–Ru pairs at 2.63 Å. The real crystal's pattern can be another.", "The anisotropy is for 0 K, and includes the dipolar energy. We haven't tested the orbital moments against measurements.", "The remaining notes are on the crystal's structure and ground state.", "r²SCAN puts the magnetic metals Cr, Fe and Co too low in energy beside many of their compounds, so one that has been made can seem unstable, most of all where that element is among its competing phases.", "r²SCAN can give a metal moments that are too large, or that the real one lacks, and can choose the wrong order."], "caution": "The crystal's structure or ground state is in some doubt; see the notes after the results.", "values": {"anisotropy_constant_MJ_per_m3": 2.83, "anisotropy_energy_meV_per_magnetic_atom": 0.3, "easy_axis": "a", "hard_axis": "c", "direction_is_clear_of_the_k_point_error": true, "orbital_moments_μB": {"spins along a": {"Cr": -0.004, "Ni": 0.055, "Ru": 0.086, "Rh": 0.054}, "spins along b": {"Cr": 0.002, "Ni": 0.053, "Ru": 0.077, "Rh": 0.054}}}, "structure": {"cell": {"a": 3.653, "b": 3.735, "c": 3.78}, "sites": [["Cr", "1a", 0, 0, 0], ["Ni", "1g", 0, 0.5, 0.5], ["Ru", "1f", 0.5, 0.5, 0], ["Rh", "1d", 0.5, 0, 0.5]], "relaxed_in": "r²SCAN", "starting_structure": "a calculated one from the Alexandria database"}, "ground_state": {"method": "r²SCAN", "program": "dft", "energy_above_hull_meV_per_atom": 83, "magnetic_order": "ferrimagnetic"}, "notes_on_the_results": {"notes": ["Spin–orbit coupling is added to the collinear state by second variation. In r²SCAN the spin moments within atomic spheres are Cr −2.59, Ni 0.84, Ru 1.45, Rh 0.64 μB. The magnetic atoms are taken to be those of Cr, Ni and Ru.", "The easiest direction is a. Spins along b cost 0.303 meV per magnetic atom more, and along c, the hardest, 0.459. The barrier between the first two is K = 2.83 MJ/m³, to within about 0.14 from the k-points and how they are summed.", "In meV per magnetic atom, the energy along b less that along a is made of +0.305 from spin–orbit coupling in second variation with smearing, −0.007 from removing the smearing and +0.005 from the dipolar fields between the atoms (without a sample's shape). Half the change in each element's spin–orbit energy is Cr +0.022, Ni −0.094, Ru +0.226, Rh +0.132. That splits what two elements cause together equally between them, and would add up to the first part if second order were exact.", "Orbital moments are means over a site's atoms, projected on orthogonalised (Löwdin) atomic orbitals, in second variation, and positive where parallel to the atom's spin.", "The dipolar part is summed over the spin density of the run without spin–orbit coupling. It leaves out each atom's field on itself, taking an atom to be all the points that lie nearest to it. With touching spheres as the atoms, it would be +0.004 meV per magnetic atom, in place of +0.005.", "In its projected form, r²SCAN sees the spin density only along the direction that is being tested, so a tilt of the spins away from that direction has no exchange field.", "The finest k-mesh has 5,488 points. The directions' energies are summed on it by tetrahedra, which have no smearing but converge more slowly with the k-mesh. The density, the spin and orbital moments and the elements' shares have a Gaussian smearing of 0.1 eV. The PAW data and the cutoff, of 528 eV, are the defaults of the DFT code.", "The remaining notes are on the crystal's structure and ground state.", "The ground state leaves out spin–orbit coupling, which is strong on Ru, and can change or remove the moments, and with them the order and any gap."]}, "run_times": {"this_property": ["r²SCAN single point (4 atoms, 686 k-points, spin-polarised): 11 s on 4 vCPUs (Intel Xeon).", "NumPy and SciPy, dipolar sum over the spin density: 1 s on 4 vCPUs (Intel Xeon).", "r²SCAN single point with force-theorem magnetic anisotropy, continued from the converged state (4 atoms, 686 k-points, 5,488-point k-mesh for the non-self-consistent bands, spin-polarised): 83 s on 4 vCPUs (Intel Xeon).", "Together these used 6.3 vCPU-minutes."]}}